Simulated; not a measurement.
{"formula": "CrRh2Se4", "space_group": "C2/m", "property": "Bader charges", "method": {"name": "r²SCAN, with Bader's analysis of the density", "program": "our DFT code", "known_error": "In our tests on over 100 crystals, our DFT code's and VASP's mean charges of an element differed by 0.01 e in the median, and by about 0.3 e at most, in perchlorates, where our DFT code's match a calculation with all the electrons."}, "notes": ["Sites are numbered by element in the order of the structure's list, and are given only where an element's atoms differ by 0.05 e or more.", "A Bader charge is not an oxidation state: in a salt it's usually smaller, and in an alloy it also counts how the atoms share the space.", "Our own script averages the atoms' charges, and gives any maximum of the density on a bond between two like atoms of a non-metal or metalloid to those atoms.", "Electrons between the atoms, as in an electride, count as an atom's unless the density has a maximum there.", "The remaining notes are on the crystal's structure and ground state.", "Without a U, r²SCAN can turn an insulating sulfide or selenide with moments into a metal, as r²SCAN did GaV₄S₈ in our tests, though most such metals had no gap in HSE06 either.", "r²SCAN can give a metal moments that are too large, or that the real one lacks, and can choose the wrong order."], "values": {"mean_charges_e": {"Cr": 1.16, "Rh": 0.31, "Se": -0.44}, "charges_of_unlike_sites_e": {"Se1": -0.3, "Se2": -0.59}, "mean_basin_volumes_Å3": {"Cr": 11.1, "Rh": 15.6, "Se": 23.2}}, "structure": {"cell": {"a": 12.885, "b": 3.685, "c": 6.503, "beta": 119.03}, "sites": [["Cr", "2a", 0, 0, 0], ["Rh", "4i", 0.2582, 0, 0.2723], ["Se", "4i", 0.1315, 0, 0.4614], ["Se", "4i", 0.3672, 0, 0.0299]], "relaxed_in": "r²SCAN", "starting_structure": "a calculated one from the Materials Project"}, "ground_state": {"method": "r²SCAN", "program": "our DFT code", "energy_above_hull_meV_per_atom": 42, "magnetic_order": "antiferromagnetic"}, "run_times": {"this_property": ["Our DFT code, r²SCAN single point with Bader charges (14 atoms, 384 k-points, spin-polarised): 2.1 min on 16 vCPUs (Intel Xeon)."]}}